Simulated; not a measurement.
{"formula": "Lu3Tl5", "space_group": "Cmcm", "property": "plasma frequency and Fermi velocity", "method": {"name": "r²SCAN", "program": "The DFT code and BoltzTraP2 26.3.1", "known_error": "In our tests on 28 metals, its plasma frequencies missed the measured ones by 13% in the median and were mostly too high, most of all in the magnets Fe and FeSn, at 1.7 and 2.6 times the measured."}, "notes": ["BoltzTraP2 interpolated the bands from 4324 irreducible k-points. The sums over the Fermi surface are at 300 K, without spin–orbit coupling. The plasma frequency is Drude's, unscreened. All electrons are taken to have one mean free path λ, which isn't calculated. Correlations that make electrons heavier are left out."], "caution": "The crystal's structure or ground state is in some doubt; see the notes after the results.", "values": {"plasma_frequency_eV": 3.78, "rms_fermi_velocity_1e5_m_per_s": 5.54, "resistivity_times_mean_free_path_1e-16_ohm_m2": 20.2, "lowest_plasma_frequency_eV": 3.59, "highest_plasma_frequency_eV": 4.08, "resistivity_times_mean_free_path_along_best_axis_1e-16_ohm_m2": 18.3, "resistivity_times_mean_free_path_along_worst_axis_1e-16_ohm_m2": 21.9}, "structure": {"cell": {"a": 9.881, "b": 7.959, "c": 10.384}, "sites": [["Lu", "4c", 0, 0.1025, 0.25], ["Lu", "8e", 0.2904, 0, 0], ["Tl", "4c", 0, 0.4979, 0.25], ["Tl", "8f", 0, 0.2021, 0.534], ["Tl", "8g", 0.224, 0.7873, 0.25]], "relaxed_in": "r²SCAN", "starting_structure": "a calculated one from the Materials Project"}, "ground_state": {"method": "r²SCAN", "program": "dft", "energy_above_hull_meV_per_atom": 13, "magnetic_order": "none"}, "notes_on_the_results": {"notes": ["The plasma frequency is 4.08 eV along a, 3.63 along b and 3.59 along c, with a root mean square of 3.78. On their own k-mesh, these sums have 0.45 states per eV and atom at the Fermi level.", "The resistivity times λ is 18.3 × 10⁻¹⁶ Ω m² along a, 20.8 along b and 21.9 along c, with a harmonic mean of 20.2.", "The remaining notes are on the crystal's structure and ground state.", "Another structure of this formula, one built by analogy with a form of Lu₃Ga₅, in space group Pnma, lies 6 meV per atom below the crystal."]}, "run_times": {"this_property": ["r²SCAN single point with band energies, 13 runs (16 atoms, 108 k-points): from 15 s (bands at 42 k-points) to 2.5 min (bands at 1,687 k-points) on 16 vCPUs (AMD EPYC), summing to 15 min.", "BoltzTraP2, band interpolation and Boltzmann transport, 5 runs (16 atoms): from 4 s (8 bands, 42 irreducible k-points) to 19 s (9 bands, 1,687 irreducible k-points) on 4 vCPUs (Intel Xeon), summing to 41 s.", "BoltzTraP2, band interpolation and Boltzmann transport (16 atoms, 9 bands, 4,324 irreducible k-points): 65 s on 32 vCPUs (AMD EPYC).", "Together these used 4.7 vCPU-hours."]}}